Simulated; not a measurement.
{"formula": "TaV2Pt", "space_group": "P4_2/mmc", "property": "Bader charges", "method": {"name": "r²SCAN, with Bader's analysis of the density", "program": "our DFT code", "known_error": "In our tests on over 100 crystals, our DFT code's and VASP's mean charges of an element differed by 0.01 e in the median, and by about 0.3 e at most, in perchlorates, where our DFT code's match a calculation with all the electrons."}, "notes": ["A Bader charge is not an oxidation state: in a salt it's usually smaller, and in an alloy it also counts how the atoms share the space.", "Our own script averages the atoms' charges, and gives any maximum of the density on a bond between two like atoms of a non-metal or metalloid to those atoms.", "Electrons between the atoms, as in an electride, count as an atom's unless the density has a maximum there.", "The values leave out spin–orbit coupling.", "The remaining notes are on the crystal's structure and ground state.", "r²SCAN can give a metal moments that are too large, or that the real one lacks, and can choose the wrong order."], "structure": {"cell": {"a": 4.901, "c": 5.068}, "sites": [["Ta", "2e", 0, 0, 0.25], ["V", "4k", 0.248, 0.5, 0.5], ["Pt", "2c", 0, 0.5, 0]], "relaxed_in": "r²SCAN", "starting_structure": "a calculated one from the Open Quantum Materials Database"}, "values": {"mean_charges_e": {"Ta": 0.74, "V": 0.76, "Pt": -2.26}, "mean_basin_volumes_Å3": {"Ta": 14.7, "V": 11.5, "Pt": 23.1}}, "ground_state": {"method": "r²SCAN", "program": "our DFT code", "energy_above_hull_meV_per_atom": 38, "magnetic_order": "antiferromagnetic"}, "run_times": {"this_property": ["Our DFT code, r²SCAN single point with Bader charges (8 atoms, 700 k-points, spin-polarised): 72 s on 16 vCPUs (Intel Xeon)."]}}